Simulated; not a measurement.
{"formula": "Ti2ON", "space_group": "P4/mmm", "property": "vacancy", "of": {"defect": "N vacancy", "charge": 0}, "method": {"name": "r²SCAN supercell, relaxed in a fixed cell", "program": "dft", "known_error": "In 25 pure metals the vacancy's energy was 0.3 eV from the measured one on average and up to 1.1 eV off; no alloy or metallic compound was checked, and of magnetic compounds only two oxides, whose O vacancies were 0.3 and 0.9 eV too high."}, "caution": "The crystal's structure or ground state is in some doubt; see the notes after the results.", "values": {"formation_energy_with_its_atom_put_in_its_element_eV": null, "element_as": null, "change_of_net_moment_muB": null}, "structure": {"cell": {"a": 3, "c": 4.247}, "sites": [["Ti", "1a", 0, 0, 0], ["Ti", "1d", 0.5, 0.5, 0.5], ["O", "1b", 0, 0, 0.5], ["N", "1c", 0.5, 0.5, 0]], "relaxed_in": "r²SCAN", "starting_structure": "an ordered model of a disordered alloy, made by putting other elements into a structure from the Materials Project or the Crystallography Open Database and relaxing it with the learned potential PET-OMat"}, "ground_state": {"method": "r²SCAN", "program": "dft", "energy_above_hull_meV_per_atom": 130, "magnetic_order": "antiferromagnetic", "kind_of_order_is_decided_in_this_method": false}, "notes_on_the_results": {"notes": ["Its energy isn't settled. The crystal itself has a lower form, into which the defect lets it relax. With the atom put back, the supercell of 96 atoms relaxes to 3 meV per atom under the crystal, or 0.32 eV in all. There Ti has moved furthest, by 0.17 Å, and to within 0.1 Å the space group is Pmmm. In a metal, so small a gain may come from the sampling of k-points. In a supercell of 96 atoms that repeats every 10.4 Å, the calculation gave 2.89 eV for the vacancy, against N₂ molecules. The vacancy is set against the supercell relaxed without it, which lies 0.32 eV under the undistorted crystal. A lone vacancy's energy in this crystal may be very different, so nothing here counts as a value. A learned potential (PET-OMat) finds the crystal itself ready to distort, as DFT does, so DFT started from the undistorted crystal. Other minima weren't looked for, and one may be lower.", "The remaining notes are on the crystal's structure and ground state.", "The magnetic order is undecided, since the lowest states are too close to rank with confidence. Only some starts reach its moments, and DFT often gives such a metal moments that the real one lacks, so this one's may not be real."]}, "run_times": {"this_property": ["The learned potential PET-OMat, relaxations of a supercell with a vacancy (95 atoms, 1 defect position): 40 s on 16 vCPUs (AMD EPYC).", "r²SCAN relaxation in a fixed cell, 2 runs (3×3×3 k-mesh, spin-polarised): 3.9 min (96 atoms, 6 steps) and 9.6 min (95 atoms, 10 steps) on 16 vCPUs (AMD EPYC).", "r²SCAN single point, 3 runs (spin-polarised): from 16 s (8 atoms, 2,304 k-points) to 9.7 min (95 atoms, 192 k-points) on 16 vCPUs (AMD EPYC), summing to 18 min.", "r²SCAN single point, 2 runs (8 atoms, 324 k-points, spin-polarised): 10 to 15 s each on 4 vCPUs (AMD EPYC).", "Together these used 8.7 vCPU-hours.", "Its runs, timed or not, include those on the perfect crystal, but not any shared ones behind its element's energy."]}}